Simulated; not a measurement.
{"formula": "Zr5MnRu4", "space_group": "P4/mmm", "property": "electric field gradients and quadrupole couplings", "method": {"name": "r²SCAN", "program": "dft", "known_error": "In our tests on 74 crystals, none a known magnet or with a U, 83 quadrupole couplings lay typically 10% from the measured ones, but small ones can be far off, and in four salts with nearly degenerate d orbitals Fe's Mössbauer splittings were mostly 1.6 to 3 times too large."}, "notes": ["The gradients are for atoms at rest. Vzz is the tensor's principal value of largest size. A coupling is the size of eQVzz/h, for the isotope's tabulated quadrupole moment Q (Stone, IAEA, INDC(NDS)-0833, 2021). A site's number counts its element's sites in the structure's order.", "The gradients are those of the magnetic state, whose order, uneven filling of the orbitals or slight distortion can give a site a gradient or an asymmetry that the structure's symmetry forbids. Where it makes a site's atoms differ, the largest is given. An NQR line leaves out the hyperfine field of that order, which would split it.", "The remaining notes are on the crystal's structure and ground state.", "r²SCAN can give a metal moments that are too large, or that the real one lacks, and can choose the wrong order."], "caution": "The crystal's structure or ground state is in some doubt; see the notes after the results.", "structure": {"cell": {"a": 3.246, "c": 16.673}, "sites": [["Zr", "1a", 0, 0, 0], ["Zr", "2g", 0, 0, 0.1969], ["Zr", "2g", 0, 0, 0.3934], ["Mn", "1d", 0.5, 0.5, 0.5], ["Ru", "2h", 0.5, 0.5, 0.0982], ["Ru", "2h", 0.5, 0.5, 0.294]], "relaxed_in": "r²SCAN", "starting_structure": "a calculated one from the Alexandria database"}, "values": {"sites": {"Zr1": {"Vzz_1e21_V_per_m2": -0.37, "asymmetry": 0.0, "isotope": "91Zr", "quadrupole_coupling_size_MHz": 1.58, "highest_NQR_line_MHz": 0.475}, "Zr2": {"Vzz_1e21_V_per_m2": -0.7, "asymmetry": 0.0, "isotope": "91Zr", "quadrupole_coupling_size_MHz": 2.99, "highest_NQR_line_MHz": 0.896}, "Zr3": {"Vzz_1e21_V_per_m2": -0.64, "asymmetry": 0.0, "isotope": "91Zr", "quadrupole_coupling_size_MHz": 2.73, "highest_NQR_line_MHz": 0.818}, "Mn": {"Vzz_1e21_V_per_m2": 0.31, "asymmetry": 0.0, "Vzz_axis": "along c", "isotope": "55Mn", "quadrupole_coupling_size_MHz": 2.49, "highest_NQR_line_MHz": 0.748}, "Ru1": {"Vzz_1e21_V_per_m2": 0.68, "asymmetry": 0.0, "isotope": "101Ru", "quadrupole_coupling_size_MHz": 7.58, "highest_NQR_line_MHz": 2.27}, "Ru2": {"Vzz_1e21_V_per_m2": 0.51, "asymmetry": 0.0, "isotope": "101Ru", "quadrupole_coupling_size_MHz": 5.7, "highest_NQR_line_MHz": 1.71}}}, "ground_state": {"method": "r²SCAN", "program": "dft", "energy_above_hull_meV_per_atom": 32, "magnetic_order": "ferromagnetic", "kind_of_order_is_decided_in_this_method": false}, "notes_on_the_results": {"notes": ["By Löwdin's projections, Mn's d orbitals hold 5.68 electrons, and dxy + dx²−y² − (dxz + dyz)/2 − dz² is −0.06, with z along the axis of Vzz. These counts move charge from anions to cations, so they compare only between sites with like neighbours, and to about 0.03 electron. A positive imbalance makes Vzz more positive, but uneven p orbitals, which aren't counted, often outweigh it.", "At Zr1, Zr2, Zr3, Ru1 and Ru2, a coarser mesh of k-points may change the gradient by up to a quarter, or by 0.04 × 10²¹ V/m² where it is small.", "The remaining notes are on the crystal's structure and ground state.", "The magnetic order is undecided, since the lowest states are too close to rank with confidence."]}, "run_times": {"this_property": ["r²SCAN single point with electric field gradients, 2 runs (10 atoms, spin-polarised): 43 s (1,176 k-points) and 85 s (2,352 k-points) on 16 vCPUs (AMD EPYC).", "r²SCAN single point (10 atoms, 968 k-points, spin-polarised): 51 s on 16 vCPUs (AMD EPYC).", "Together these used 48 vCPU-minutes."]}}